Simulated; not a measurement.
{"formula": "Zn2GaO2N", "space_group": "Cmc2_1", "property": "point defect", "of": {"defect": "O on N's site"}, "method": {"name": "HSE06 supercell at one k-point, with the atoms held where r²SCAN left them after a search in PBEsol, and corrected for its size", "program": "VASP 6.6.1, with our DFT code for the band gap and the permittivities, and pydefect 0.10.1 for the correction", "known_error": "This sort of defect wasn't checked systematically, but donors' levels deeper than 0.1 eV were 0.3 eV from measured ones on average, and anion vacancies' 0.5 eV."}, "notes": ["Charges from +1 to −1 were calculated, in a supercell of 72 atoms whose images lie 9.6 Å apart. There, at one mean-value k-point, away from Γ, VASP relaxed nine defect structures with PBEsol, and then, with r²SCAN, the best at each charge that the defect held. A relaxation stops, often at its first step in the second functional, once it is predicted to gain under 4 meV more in the first or 8 meV in the second, and that gain is counted. One that runs out of steps may have up to 50 meV left. The size correction (after Kumagai and Oba) uses a static permittivity of 9.2 to 10.6 by axis.", "Only the nearest neighbours are listed, so longer bonds may be left out.", "The remaining notes are on the crystal's structure and ground state.", "The gap of an oxide of Zn, Cd, In or tetravalent Sn in r²SCAN is often half the real one."], "caution": "Some of these results are doubtful; see the notes after them.", "values": {"host_band_gap_eV": 2.64, "stable_charges": [1, 0], "transition_levels": [{"charges": "+1/0", "above_valence_band_eV": 2.61, "below_conduction_band_eV": 0.03, "kind": "shallow donor"}]}, "structure": {"cell": {"a": 9.607, "b": 5.59, "c": 5.229}, "sites": [["Zn", "8b", 0.1613, 0.1707, 0], ["Ga", "4a", 0, 0.3443, 0.4941], ["O", "8b", 0.1602, 0.1729, 0.6118], ["N", "4a", 0, 0.3433, 0.1331]], "relaxed_in": "r²SCAN", "starting_structure": "a calculated one from the Alexandria database"}, "ground_state": {"method": "r²SCAN", "program": "our DFT code", "energy_above_hull_meV_per_atom": 18, "magnetic_order": "none"}, "notes_on_the_results": {"notes": ["VASP then ran HSE06 on two of the defect's structures and on the perfect cell, with the atoms held. Those are the states that were stable in r²SCAN or might become so, and the hybrid hasn't tested any other charge. The valence-band top is the perfect cell's highest level, moved by r²SCAN's step from its k-point to the true top, and the gap of 2.6 eV is HSE06's by our DFT code.", "As the Fermi level rises through the gap, the defect's charge goes from +1 to 0. (+1/0) is shallow: no deeper state of its electron was found, and a hydrogen-like model with a calculated band mass of 0.2 free-electron masses binds it by roughly 0.028 eV. No negative state was found to be stable in the gap.", "Counting from the valence-band top, the study from r²SCAN's energies, in the same gap, has (+1/0) shallow, about 0.028 eV from the conduction-band bottom by a hydrogen-like model.", "At a charge of +1, it has 2 Ga at 1.94 Å and 2 Zn at 2.06 Å, where N had 2 Ga at 1.89 Å and 2 Zn at 1.95 Å.", "In HSE06 some of the charge is in a band at a charge of 0, so that state is left out.", "At a charge of −1 the extra electrons spread widely from each of the search's usual starting structures that settled in PBEsol, whose conduction band lies too low. So three distorted starting structures were relaxed again at a k-point where that band lies 1.26 eV higher. The lowest structure that kept those electrons localised was relaxed in r²SCAN at the usual k-point, but gave no such state there. A DX centre isn't ruled out.", "These further numbers aren't settled. A state at a charge of 0 isn't counted, since some of the charge is in a band. If it is counted, then by HSE06's own states, at +1 and 0, (+1/0) lies 0.47 eV inside the conduction band. The energy of so spread an electron depends on the cell. At its one k-point, the perfect crystal's lowest empty level lies 0.96 eV above the conduction-band bottom, and the electron gains up to 0.16 eV by exchange with itself.", "A shallow level's depth isn't the hybrid's own, since the model takes its mass and permittivity from the study in r²SCAN. HSE06 often makes so wide a gap too narrow, by a few tenths of an eV or, in the widest, by over 2 eV, so levels may lie further from one edge or both than is given, and one just inside the true gap may be missed."]}, "run_times": {"this_property": ["Our DFT code, r²SCAN single point (12 atoms, 72 k-points): 18 s on 4 vCPUs (AMD EPYC 7R43).", "Our DFT code, HSE06 single point (12 atoms, 64 k-points): 21 s on 16 vCPUs (AMD EPYC).", "Our DFT code, r²SCAN single point with band energies (12 atoms, 126 k-points, bands at 4 k-points): 10 s on 4 vCPUs (Intel Xeon Platinum 8375C).", "Our DFT code, r²SCAN DFPT Γ-point phonons, permittivity and Born charges with their ground state (12 atoms, 5×5×5 k-mesh, further k-points of its own for the field's response): 4.1 min on 4 vCPUs (Intel Xeon Platinum 8488C).", "pydefect, finite-size charge corrections, 10 runs: 2 to 3 s each on 4 vCPUs (AMD EPYC), summing to 27 s.", "Its runs, timed or not, include those on the perfect crystal, and the semilocal search for the defect's structures."]}}